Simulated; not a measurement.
{"formula": "Zn2Ge3O8", "space_group": "C2/m", "property": "Seebeck coefficient against doping and temperature", "of": {"carriers": "electrons"}, "method": {"name": "Boltzmann equation at a constant relaxation time, on HSE06's bands with spin–orbit coupling, as our own script fitted them to its levels and r²SCAN's", "program": "The DFT code and BoltzTraP2 26.3.1", "known_error": "In our only tests with gaps over 1 eV in r²SCAN, on three oxides and TiCoSb, whose gaps reach 2.2 eV, it fell short of all 14 measured coefficients, typically by a third."}, "notes": ["BoltzTraP2 interpolated the bands from 262 k-points that symmetry leaves distinct, and misses further points near the edges by about 1 meV.", "Each mass is that of one parabolic band with as many electrons and the same conductivity or Seebeck coefficient.", "The values without an axis are for grains of all orientations side by side. In so low a symmetry the axes are the conductivity's principal ones, which are found anew at each doping and temperature.", "While one sign of carrier conducts, the coefficient depends on how the relaxation time changes with energy, and not on its length. The second set of values has scattering in proportion to the density of states, which in doped crystals missed measurements by more, nearly always falling short, and sometimes had the wrong sign.", "The highest power factor is sought among the dopings of 10¹⁷ to 10²¹ per cm³ that give the coefficient the carriers' own sign, and leave the Fermi level within 0.5 eV of the gap.", "Doping only moves the Fermi level in the static crystal's bands, which is crude at 10²¹ per cm³. Phonon drag and polarons are left out, and whether the crystal can be so doped or so heated isn't calculated.", "The remaining notes are on the crystal's structure and ground state.", "The gap in r²SCAN is typically 20 to 30% too narrow, by our tests."], "caution": "Some of these results are doubtful; see the notes after them.", "structure": {"cell": {"a": 9.794, "b": 5.693, "c": 4.926, "beta": 101.47}, "sites": [["Zn", "4i", 0.2929, 0, 0.9027], ["Ge", "2a", 0, 0, 0], ["Ge", "4h", 0, 0.2578, 0.5], ["O", "4i", 0.0993, 0, 0.3664], ["O", "4i", 0.3944, 0, 0.6006], ["O", "8j", 0.1137, 0.2261, 0.8645]], "relaxed_in": "r²SCAN", "starting_structure": "a calculated one from the Alexandria database"}, "values": {"net_doping_per_cm3": [1e+18, 1e+19, 1e+20, 1e+21], "seebeck_coefficient_microvolt_per_K": {"300 K": [-340, -157, -43, null], "600 K": [-429, -236, -83, null], "900 K": [-482, -287, -117, null]}, "seebeck_coefficient_with_scattering_by_density_of_states_microvolt_per_K": {"300 K": [-291, -119, -25, null], "600 K": [-381, -192, -52, null], "900 K": [-432, -239, -78, null]}, "seebeck_coefficient_by_axis_microvolt_per_K": {"best conducting": {"300 K": [-340, -157, -43, null], "600 K": [-429, -237, -83, null], "900 K": [-483, -288, -117, null]}, "second": {"300 K": [-340, -157, -43, null], "600 K": [-429, -236, -83, null], "900 K": [-482, -287, -117, null]}, "third": {"300 K": [-339, -156, -42, null], "600 K": [-428, -236, -82, null], "900 K": [-482, -286, -116, null]}}, "conductivity_over_relaxation_time_1e18_per_ohm_m_s": {"300 K": [0.093, 0.92, 8.6, null], "600 K": [0.09, 0.9, 8.5, null], "900 K": [0.088, 0.88, 8.3, null]}, "conductivity_over_relaxation_time_by_axis_1e18_per_ohm_m_s": {"best conducting": {"300 K": [0.1, 0.99, 9.3, null], "600 K": [0.098, 0.97, 9.2, null], "900 K": [0.095, 0.95, 9.1, null]}, "second": {"300 K": [0.098, 0.97, 9.1, null], "600 K": [0.096, 0.95, 9.0, null], "900 K": [0.093, 0.93, 8.8, null]}, "third": {"300 K": [0.08, 0.79, 7.3, null], "600 K": [0.078, 0.77, 7.2, null], "900 K": [0.075, 0.75, 7.1, null]}}, "fermi_level_above_the_conduction_band_bottom_eV": {"300 K": [-0.04, 0.04, 0.25, null], "600 K": [-0.13, 0.0, 0.24, null], "900 K": [-0.24, -0.05, 0.22, null]}, "conductivity_mass_in_electron_masses": {"300 K": [0.3, 0.31, 0.33, null], "600 K": [0.31, 0.31, 0.33, null], "900 K": [0.32, 0.32, 0.34, null]}, "seebeck_mass_in_electron_masses": {"300 K": [0.3, 0.3, 0.31, null], "600 K": [0.3, 0.3, 0.31, null], "900 K": [0.31, 0.31, 0.31, null]}, "highest_power_factor_over_relaxation_time_1e10_W_per_m_K2_s": {"300 K": 2.3, "600 K": 6.3, "900 K": 11}, "doping_at_that_power_factor_per_cm3": {"300 K": 1e+19, "600 K": 4e+19, "900 K": 8e+19}, "seebeck_coefficient_at_that_power_factor_microvolt_per_K": {"300 K": -131, "600 K": -132, "900 K": -133}, "gap_of_these_bands_eV": 4.19}, "ground_state": {"method": "r²SCAN", "program": "dft", "energy_above_hull_meV_per_atom": 34, "magnetic_order": "none"}, "notes_on_the_results": {"notes": ["The bands are r²SCAN's, corrected by a fit to HSE06's own levels at 43 k-points. Near the edges the fit misses a point that is left out of it by about 4 meV, on average.", "The bands have a gap of 4.19 eV, against a gap of 2.91 eV in r²SCAN with spin–orbit coupling.", "Within 0.3 eV of their bottom, the conduction bands have minima at Γ (one valley).", "A null Seebeck coefficient at one doping is where the Fermi level would lie over 0.5 eV beyond the gap, which wasn't calculated.", "The remaining notes are on the crystal's structure and ground state.", "Another structure of this formula, one from the Materials Project in space group P4_332, lies 28 meV per atom below the crystal."]}, "run_times": {"this_property": ["r²SCAN+SOC single point with band energies, 6 runs (13 atoms, 64 k-points): from 11 s (bands at 13 k-points) to 22 s (bands at 86 k-points) on 16 vCPUs (AMD EPYC), summing to 97 s.", "Gaussian-process model of a hybrid's correction to the bands, 3 runs: 1 to 2 s each on 4 vCPUs (AMD EPYC), summing to 5 s.", "HSE06+SOC single point with band energies, 2 runs (13 atoms, 36 k-points, light settings): 59 s (bands at 12 k-points) and 61 s (bands at 18 k-points) on 16 vCPUs (AMD EPYC).", "BoltzTraP2, band interpolation and Boltzmann transport (13 atoms, 8 bands, 262 irreducible k-points): 6 s on 4 vCPUs (AMD EPYC).", "BoltzTraP2, band interpolation and search for valleys (13 atoms, 8 bands, 262 irreducible k-points): 3 s on 4 vCPUs (AMD EPYC).", "Together these used 59 vCPU-minutes."]}}